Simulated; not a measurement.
{"formula": "Ag3PuCl8", "space_group": "C2/m", "property": "electric field gradients and quadrupole couplings", "method": {"name": "r²SCAN+rVV10", "program": "dft", "known_error": "In our tests on 74 crystals, none a known magnet or with a U, 83 quadrupole couplings lay typically 10% from the measured ones, but small ones can be far off, and in four salts with nearly degenerate d orbitals Fe's Mössbauer splittings were mostly 1.6 to 3 times too large."}, "notes": ["The gradients are for atoms at rest. Vzz is the tensor's principal value of largest size. A coupling is the size of eQVzz/h, for the isotope's tabulated quadrupole moment Q (Stone, IAEA, INDC(NDS)-0833, 2021). A site's number counts its element's sites in the structure's order.", "Spin–orbit coupling is left out, which can move the gradients at and beside Pu. In our tests it moved some heavy elements' by next to nothing, and Bi's in Bi₂Se₃ by over half.", "The gradients are those of the magnetic state, whose order, uneven filling of the orbitals or slight distortion can give a site a gradient or an asymmetry that the structure's symmetry forbids. Where it makes a site's atoms differ, the largest is given. An NQR line leaves out the hyperfine field of that order, which would split it.", "The remaining notes are on the crystal's structure and ground state.", "A partly filled 5f shell has several states in r²SCAN, and a calculation can end in one that is up to 0.1 eV per atom above the lowest, with another gap and another ranking of the magnetic orders.", "r²SCAN puts the filled 5f levels of plutonium too high and the empty ones too low, which can close a gap, and then makes its magnetic order unreliable.", "Without a U, r²SCAN+rVV10 can turn an insulating oxide or halide with moments into a metal.", "r²SCAN+rVV10 can give a metal moments that are too large, or that the real one lacks, and can choose the wrong order."], "caution": "Some of these results are doubtful; see the notes after them.", "structure": {"cell": {"a": 12.273, "b": 7.733, "c": 7.333, "beta": 119.76}, "sites": [["Ag", "2a", 0, 0, 0], ["Ag", "4f", 0.25, 0.25, 0.5], ["Pu", "2b", 0, 0.5, 0], ["Cl", "4i", 0.2358, 0, 0.268], ["Cl", "4i", 0.2549, 0, 0.7766], ["Cl", "8j", 0.008, 0.2667, 0.7491]], "relaxed_in": "r²SCAN+rVV10", "starting_structure": "a calculated one from the Alexandria database"}, "values": {"sites": {"Ag1": {"Vzz_1e21_V_per_m2": -3.59, "asymmetry": 0.43}, "Ag2": {"Vzz_1e21_V_per_m2": 2.06, "asymmetry": 0.62}, "Pu": {"Vzz_1e21_V_per_m2": null}, "Cl1": {"Vzz_1e21_V_per_m2": -9.17, "asymmetry": 0.22, "Vzz_axis": "at 66° to its shortest bond (to Ag)", "isotope": "35Cl", "quadrupole_coupling_size_MHz": 18.1, "highest_NQR_line_MHz": 9.13}, "Cl2": {"Vzz_1e21_V_per_m2": 1.84, "asymmetry": 0.76, "Vzz_axis": "at 16° to its shortest bond (to Pu)", "isotope": "35Cl", "quadrupole_coupling_size_MHz": 3.63, "highest_NQR_line_MHz": 1.98}, "Cl3": {"Vzz_1e21_V_per_m2": -2.75, "asymmetry": 0.55, "Vzz_axis": "at 88° to its shortest bond (to Pu)", "isotope": "35Cl", "quadrupole_coupling_size_MHz": 5.42, "highest_NQR_line_MHz": 2.85}}}, "ground_state": {"method": "r²SCAN+rVV10", "program": "dft", "energy_above_hull_meV_per_atom": 42, "magnetic_order": "ferromagnetic"}, "notes_on_the_results": {"notes": ["In 10²¹ V/m², Vzz comes out as −19.0 (asymmetry 0.40) at Pu. That isn't given as a value, since the f shell may be partly filled, and this calculation can't be relied on for which of its orbitals are filled.", "By Löwdin's projections, Cl1's p orbital along the axis of Vzz holds 1.91 electrons, and the two across it 1.78 each on average; Cl2's p orbital along the axis of Vzz holds 1.75 electrons, and the two across it 1.81 each on average; Cl3's p orbital along the axis of Vzz holds 1.82 electrons, and the two across it 1.77 each on average. These counts move charge from anions to cations, so they compare only between sites with like neighbours, and to about 0.03 electron. In our tests an imbalance of under 0.2 electron followed the gradient poorly.", "At Ag1 and Ag2, a coarser mesh of k-points may change the gradient by up to a quarter, or by 0.04 × 10²¹ V/m² where it is small.", "The remaining notes are on the crystal's structure and ground state.", "The crystal's structure is within 0.1 Å of space group R-3m.", "The ground state's moments on plutonium are the spins alone, without the orbital moments that spin–orbit coupling brings. The real moments on plutonium, and their order, may be quite different, or they may vanish."]}, "run_times": {"this_property": ["r²SCAN+rVV10 single point with electric field gradients, 2 runs (12 atoms, spin-polarised): 2.5 min (336 k-points) and 3.4 min (648 k-points) on 16 vCPUs (Intel Xeon).", "r²SCAN+rVV10 single point (12 atoms, 384 k-points, spin-polarised): 4.0 min on 16 vCPUs (Intel Xeon).", "Together these used 2.6 vCPU-hours."]}}